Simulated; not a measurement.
{"formula": "Rb2Tl3GaBr6", "space_group": "C2/m", "property": "band gap", "method": {"name": "HSE06, without phonons or spin–orbit coupling, but for the values that name the coupling", "program": "dft", "known_error": "In our tests on 150 semiconductors to which it gave 1 to 4 eV, HSE06 missed the measured gap by 0.3 eV on average, and was up to about 1 eV too narrow in ionic ones."}, "notes": ["HSE06's band edges were sought on its k-mesh, at points where the ground state's bands lie at or near their edges, and where its own levels pointed to a narrower gap. So a place that symmetry doesn't fix is usually taken from those bands, and is only rough.", "The change that spin–orbit coupling makes to the gap is from HSE06 made self-consistent with it.", "In our tests on five halides of Tl or Pb, HSE06's gap with the coupling was 0.4 to 1.0 eV narrower than the measured one.", "Coordinates of k are in the reciprocal axes of the conventional cell."], "structure": {"cell": {"a": 20.388, "b": 4.684, "c": 9.372, "beta": 103.35}, "sites": [["Rb", "4i", 0.3367, 0, 0.1693], ["Tl", "2a", 0, 0, 0], ["Tl", "4i", 0.3305, 0, 0.6612], ["Ga", "2c", 0, 0, 0.5], ["Br", "4i", 0.1572, 0, 0.5745], ["Br", "4i", 0.1656, 0, 0.0887], ["Br", "4i", 0.4947, 0, 0.736]], "relaxed_in": "r²SCAN+rVV10", "starting_structure": "a calculated one from the Alexandria database"}, "values": {"band_gap_eV": 3.24, "gap_type": "indirect", "valence_top_at": "near k = (0, 0.5, 0)", "conduction_bottom_at": "zone-boundary point k = (1, 0, 0)", "least_direct_gap_eV": 3.29, "least_direct_gap_at": "zone-boundary point k = (0.5, 0.5, 0)", "band_gap_with_spin_orbit_eV": 3.12, "gap_type_with_spin_orbit": "indirect, but nearly direct", "least_direct_gap_with_spin_orbit_eV": 3.14}, "ground_state": {"method": "r²SCAN+rVV10", "program": "dft", "energy_above_hull_meV_per_atom": 74, "band_gap_eV": 2.76, "band_gap_with_spin_orbit_eV": 2.64, "magnetic_order": "none"}, "run_times": {"this_property": ["HSE06 single point with band energies, 2 runs (12 atoms): 11 s (10 k-points, bands at 3 k-points) and 20 s (30 k-points, bands at 8 k-points) on 16 vCPUs (Intel Xeon).", "HSE06+SOC single point with band energies (12 atoms, 10 k-points, bands at 3 k-points): 95 s on 16 vCPUs (Intel Xeon).", "Together these used 34 vCPU-minutes."]}}